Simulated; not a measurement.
{"series": "Ions by the loss of F from GeHFₙ, in the gas", "what_changes": "the number of F ligands, n", "about": "These values are gathered from the members' own records, and the series may have further members that aren't given here. A pair of members is compared in the methods that have both. The methods disagree on it if two put it in opposite orders, each by more than any stated margin, and it's otherwise too close to tell if one is within that margin. Signs are counted likewise. A percentage is null where the mean size is within the margin. Agreement between methods doesn't show that they're right.", "quantities": [{"quantity": "the threshold at 0 K of dissociative attachment, with the electron on what is lost, in eV", "methods_and_checks": ["A threshold is the least energy that an electron has to bring for the parts at rest, with no barrier or resonance calculated, and a negative one means that the step gives out energy. Single points in PySCF, in a triple-zeta basis with diffuse functions (quadruple zeta for CCSD(T)), on ωB97X-D3(BJ) structures, with a shared spin–orbit shift and, unless the value is vertical, zero-point energy. A member may never have been made. Each ion has the lowest form that any start reached. Other isomers weren't searched for, and may lie lower. Thresholds of attachment aren't checked against measurements."], "members": [{"member": "e⁻ + GeHF → GeH + F⁻", "ωB97M-V": 1.94, "PBE0-D3(BJ)": 1.93, "r²SCAN-D4": 1.99, "B2GP-PLYP-D3(BJ)": 1.91, "CCSD(T)": 1.94}, {"member": "e⁻ + GeHF2 → GeHF + F⁻", "ωB97M-V": 0.43, "PBE0-D3(BJ)": 0.6, "r²SCAN-D4": 0.76, "B2GP-PLYP-D3(BJ)": 0.5, "CCSD(T)": 0.48}, {"member": "e⁻ + GeHF3 → GeHF2 + F⁻", "ωB97M-V": 2.07, "PBE0-D3(BJ)": 2.06, "r²SCAN-D4": 2.08, "B2GP-PLYP-D3(BJ)": 2.12, "CCSD(T)": 2.25}], "agreement": {"margin": 0.05, "all methods": {"on_each_member's_sign": {"agree": 3, "disagree": 0}, "on_each_pair's_order": {"agree": 3, "disagree": 0}}, "PBE0-D3(BJ) against ωB97M-V": {"on_each_member's_sign": {"agree": 3, "disagree": 0}, "on_each_pair's_order": {"agree": 3, "disagree": 0}, "mean_difference": 0.05, "mean_absolute_difference_as_percent_of_the_mean_size": 4.3, "mean_absolute_difference_in_changes_between_members_as_percent_of_their_mean_size": 11.0}, "r²SCAN-D4 against ωB97M-V": {"on_each_member's_sign": {"agree": 3, "disagree": 0}, "on_each_pair's_order": {"agree": 3, "disagree": 0}, "mean_difference": 0.13, "mean_absolute_difference_as_percent_of_the_mean_size": 8.8, "mean_absolute_difference_in_changes_between_members_as_percent_of_their_mean_size": 19.5}, "B2GP-PLYP-D3(BJ) against ωB97M-V": {"on_each_member's_sign": {"agree": 3, "disagree": 0}, "on_each_pair's_order": {"agree": 3, "disagree": 0}, "mean_difference": 0.03, "mean_absolute_difference_as_percent_of_the_mean_size": 3.4, "mean_absolute_difference_in_changes_between_members_as_percent_of_their_mean_size": 6.1}, "CCSD(T) against ωB97M-V": {"on_each_member's_sign": {"agree": 3, "disagree": 0}, "on_each_pair's_order": {"agree": 3, "disagree": 0}, "mean_difference": 0.0767, "mean_absolute_difference_as_percent_of_the_mean_size": 5.2, "mean_absolute_difference_in_changes_between_members_as_percent_of_their_mean_size": 11.0}}}, {"quantity": "the threshold at 0 K of dissociative ionisation, in eV", "methods_and_checks": ["A threshold is the least energy that an electron has to bring for the parts at rest, with no barrier or resonance calculated, and a negative one means that the step gives out energy. Single points in PySCF, in a triple-zeta basis with diffuse functions (quadruple zeta for CCSD(T)), on ωB97X-D3(BJ) structures, with a shared spin–orbit shift and, unless the value is vertical, zero-point energy. A member may never have been made. Each ion has the lowest form that any start reached. Other isomers weren't searched for, and may lie lower. The check that follows covers only the members that are marked as within it. On 16 measured thresholds of dissociative ionisation (of halomethanes, three hydrides and three carbonyls), ωB97M-V is off by a mean of 0.25 eV (2.1%), which passes the limit of 3% that was set beforehand, as do its trends."], "members": [{"member": "e⁻ + GeHF → GeH⁺ + F + 2 e⁻", "ωB97M-V": 12.96, "PBE0-D3(BJ)": 12.99, "r²SCAN-D4": 13.27, "B2GP-PLYP-D3(BJ)": 13.0, "CCSD(T)": 13.05}, {"member": "e⁻ + GeHF2 → GeHF⁺ + F + 2 e⁻", "ωB97M-V": 13.5, "PBE0-D3(BJ)": 13.48, "r²SCAN-D4": 13.66, "B2GP-PLYP-D3(BJ)": 13.54, "CCSD(T)": 13.64}, {"member": "e⁻ + GeHF3 → GeHF2⁺ + F + 2 e⁻", "ωB97M-V": 14.37, "PBE0-D3(BJ)": 14.31, "r²SCAN-D4": 14.46, "B2GP-PLYP-D3(BJ)": 14.42, "CCSD(T)": 14.51}], "agreement": {"margin": 0.05, "all methods": {"on_each_member's_sign": {"agree": 3, "disagree": 0}, "on_each_pair's_order": {"agree": 3, "disagree": 0}}, "PBE0-D3(BJ) against ωB97M-V": {"on_each_member's_sign": {"agree": 3, "disagree": 0}, "on_each_pair's_order": {"agree": 3, "disagree": 0}, "mean_difference": -0.0167, "mean_absolute_difference_as_percent_of_the_mean_size": 0.3, "mean_absolute_difference_in_changes_between_members_as_percent_of_their_mean_size": 6.4}, "r²SCAN-D4 against ωB97M-V": {"on_each_member's_sign": {"agree": 3, "disagree": 0}, "on_each_pair's_order": {"agree": 3, "disagree": 0}, "mean_difference": 0.187, "mean_absolute_difference_as_percent_of_the_mean_size": 1.4, "mean_absolute_difference_in_changes_between_members_as_percent_of_their_mean_size": 15.6}, "B2GP-PLYP-D3(BJ) against ωB97M-V": {"on_each_member's_sign": {"agree": 3, "disagree": 0}, "on_each_pair's_order": {"agree": 3, "disagree": 0}, "mean_difference": 0.0433, "mean_absolute_difference_as_percent_of_the_mean_size": 0.3, "mean_absolute_difference_in_changes_between_members_as_percent_of_their_mean_size": 0.7}, "CCSD(T) against ωB97M-V": {"on_each_member's_sign": {"agree": 3, "disagree": 0}, "on_each_pair's_order": {"agree": 3, "disagree": 0}, "mean_difference": 0.123, "mean_absolute_difference_as_percent_of_the_mean_size": 0.9, "mean_absolute_difference_in_changes_between_members_as_percent_of_their_mean_size": 3.5}}}, {"quantity": "the threshold at 0 K of dissociative attachment, with the electron on what remains, in eV", "methods_and_checks": ["A threshold is the least energy that an electron has to bring for the parts at rest, with no barrier or resonance calculated, and a negative one means that the step gives out energy. Single points in PySCF, in a triple-zeta basis with diffuse functions (quadruple zeta for CCSD(T)), on ωB97X-D3(BJ) structures, with a shared spin–orbit shift and, unless the value is vertical, zero-point energy. A member may never have been made. Each ion has the lowest form that any start reached. Other isomers weren't searched for, and may lie lower. Thresholds of attachment aren't checked against measurements."], "members": [{"member": "e⁻ + GeHF → GeH⁻ + F", "ωB97M-V": 4.22, "PBE0-D3(BJ)": 3.93, "r²SCAN-D4": 3.93, "B2GP-PLYP-D3(BJ)": 4.19, "CCSD(T)": 4.12}, {"member": "e⁻ + GeHF2 → GeHF⁻ + F", "ωB97M-V": 2.87, "PBE0-D3(BJ)": 2.81, "r²SCAN-D4": 2.94, "B2GP-PLYP-D3(BJ)": 2.95, "CCSD(T)": 2.91}, {"member": "e⁻ + GeHF3 → GeHF2⁻ + F", "ωB97M-V": 2.74, "PBE0-D3(BJ)": 2.74, "r²SCAN-D4": 2.86, "B2GP-PLYP-D3(BJ)": 2.89, "CCSD(T)": 2.96}], "agreement": {"margin": 0.05, "all methods": {"on_each_member's_sign": {"agree": 3, "disagree": 0}, "on_each_pair's_order": {"agree": 2, "disagree": 0, "too_close_to_tell": 1}}, "PBE0-D3(BJ) against ωB97M-V": {"on_each_member's_sign": {"agree": 3, "disagree": 0}, "on_each_pair's_order": {"agree": 3, "disagree": 0}, "mean_difference": -0.117, "mean_absolute_difference_as_percent_of_the_mean_size": 3.6, "mean_absolute_difference_in_changes_between_members_as_percent_of_their_mean_size": 19.6}, "r²SCAN-D4 against ωB97M-V": {"on_each_member's_sign": {"agree": 3, "disagree": 0}, "on_each_pair's_order": {"agree": 3, "disagree": 0}, "mean_difference": -0.0333, "mean_absolute_difference_as_percent_of_the_mean_size": 4.9, "mean_absolute_difference_in_changes_between_members_as_percent_of_their_mean_size": 27.7}, "B2GP-PLYP-D3(BJ) against ωB97M-V": {"on_each_member's_sign": {"agree": 3, "disagree": 0}, "on_each_pair's_order": {"agree": 3, "disagree": 0}, "mean_difference": 0.0667, "mean_absolute_difference_as_percent_of_the_mean_size": 2.6, "mean_absolute_difference_in_changes_between_members_as_percent_of_their_mean_size": 12.2}, "CCSD(T) against ωB97M-V": {"on_each_member's_sign": {"agree": 3, "disagree": 0}, "on_each_pair's_order": {"agree": 2, "disagree": 0, "too_close_to_tell": 1}, "mean_difference": 0.0533, "mean_absolute_difference_as_percent_of_the_mean_size": 3.7, "mean_absolute_difference_in_changes_between_members_as_percent_of_their_mean_size": 21.6}}}]}